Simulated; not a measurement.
{"formula": "GaAs", "space_group": "F-43m", "property": "the electronic and static permittivities, Born charges and optical vibrations at Γ", "method": {"name": "the dielectric response, starting from the crystal as relaxed in PBE0", "program": "our DFT code", "run_in": "PBE0", "by_quantity": ["birefringence: PBE0, of the electrons alone, at long wavelengths; in size", "refractive index: PBE0, of the electrons alone, at long wavelengths"], "in_general": "Perturbation theory gives the electronic permittivity and, except in most magnets, the Born charges. Where it can't take the ground state's functional, another stands in. Harmonic vibrations give the ions' part. Against measurements, r²SCAN's electronic permittivity was typically 5% off (HSE06's 2%), at worst 31% high or 66% low, and the top frequency 3%. Across 120 crystals, r²SCAN's static permittivity was typically 4% off below 20, and 21% above. Our DFT code gives the electrons' response and force constants. A repeat uses VASP. Our own scripts take slopes where runs give only forces or Berry phases, impose symmetry and sum rules, find the modes, and apply Gonze and Lee's formulas.", "caveats": ["Our DFT code calculated the response to a field and the vibrations at Γ by perturbation theory in PBE0, for the relaxed crystal. The field's k-mesh was a little too coarse. So the response is corrected by two thirds of the change that r²SCAN shows from that mesh to a converged one, since HSE06's electronic permittivity changed by about that share in our tests."]}, "structure": {"cell": {"a": 5.676}, "sites": [["Ga", "4a", 0, 0, 0], ["As", "4c", 0.25, 0.25, 0.25]], "relaxed_in": "PBE0", "starting_structure": "a measured one from the Crystallography Open Database"}, "values": {"electronic_permittivity": 10.68, "static_permittivity": 12.6, "refractive_index": 3.269, "birefringence": 0, "lowest_optical_vibration_at_Γ_in_cm⁻¹": 270, "highest_vibration_at_Γ_without_the_longitudinal_shift_in_cm⁻¹": 270, "highest_vibration_at_Γ_with_the_longitudinal_shift_in_cm⁻¹": 293}, "notes_on_the_results": {"notes": ["Our DFT code calculated the response to a field and the vibrations at Γ by perturbation theory in PBE0, for the relaxed crystal. The field's k-mesh was a little too coarse. So the response is corrected by two thirds of the change that r²SCAN shows from that mesh to a converged one, since HSE06's electronic permittivity changed by about that share in our tests. Uncorrected, its mean is 10.41.", "Electronic permittivity ε∞, with the ions held: 10.68. Well below the gap and above the vibrations, the mean gives a refractive index of 3.269.", "Born charges in e, as means over directions: Ga +2.18, As −2.18.", "Static permittivity, with the ions free and the cell held: 12.6. The ions' part comes from the vibration at 270 cm⁻¹, whose kinetic energy is 52% Ga and 48% As.", "Optical vibrations at Γ, without the longitudinal shift, in cm⁻¹: 270* (×3). Those marked * are infrared-active. With the field that a long polar wave brings, the highest frequency in any direction is 293 cm⁻¹."]}, "run_times": {"this_calculation": ["Our DFT code, PBE0 DFPT Γ-point phonons with their ground state (2 atoms, 8×8×8 k-mesh): 2.2 min on 16 vCPUs (Intel Xeon).", "Our DFT code, PBE0 single point (2 atoms, 6×6×6 k-mesh): 5 s on 16 vCPUs (Intel Xeon).", "Our DFT code, PBE0 DFPT permittivity and Born charges with their ground state, 2 runs (2 atoms): 15 s (6×6×6 k-mesh) and 58 s (9×9×9 k-mesh) on 16 vCPUs (Intel Xeon).", "Our DFT code, r²SCAN DFPT permittivity and Born charges with their ground state, 2 runs (2 atoms): 14 s (9×9×9 k-mesh) and 27 s (8×8×8 k-mesh, 10×10×10 non-uniform k-mesh for the field's response in a reduced basis) on 4 vCPUs (Intel Xeon).", "Together these used 59 vCPU-minutes."]}}